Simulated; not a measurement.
{"material": "amorphous Si₅₅Al₃₄Mg₁₁ oxide", "nominal_atomic_percent": {"Al": 12.5, "Mg": 4.04, "O": 63.24, "Si": 20.22}, "how_its_cells_were_made": "The learned potential PET-MAD-S 1.6 cooled 6 melts of about 99 atoms (starting temperature 4000 to 4200 K) at 88 to 93 K/ps, with its pressure corrected to DFT's, to 45% of their starting temperature, and then to 300 K in a few ps. VASP, in r²SCAN+rVV10 without spin, then relaxed each glass's atoms and volume at 0 K. Springs kept the hot anions from pairing. So fast a quench leaves more disorder than a real glass has, and the composition may really crystallise or unmix.", "cells": 6, "density": {"method": "The volume that VASP's r²SCAN+rVV10 gave after the learned potential's quench.", "known_error": "It was 4% from the measured density (root mean square) in 45 oxide glasses and dense films.", "g_per_cm3": 2.56}, "thermal_conductivity": {"method": "Calculated by the harmonic theory of Allen and Feldman, in r²SCAN+rVV10 without spin, by our plane-wave PAW DFT code. That relaxed each cell's atoms again at its volume, to 0.003 eV/Å, and found its force constants by perturbation theory, at 500 eV and Γ. They were interpolated to 4×4×4 wavevectors, with the long-ranged forces of the Born charges. A mode's diffusivity sums its couplings to the others by the heat flux, and we gave that sum's delta function a Gaussian's standard deviation of 1.4 to 1.5 meV, which is four spacings of the lower half of the modes. The modes have Bose–Einstein statistics, and the structure is frozen at every temperature. Anharmonicity, the long free paths of sound waves, any electrons' heat and a film's interfaces are left out.", "known_error": "It usually reads low, and it failed its check on films. For about 55 bulk oxide glasses at room temperature, it gave a median 0.8 of the measured value, and 0.65 to 1.1 for eight in ten. About a quarter of those were measured as diffusivities, which we multiplied by our own heat capacities. For 19 oxide and nitride films the median was 0.8 too, but that range was 0.5 to 1.6, and it predicted the changes between one laboratory's films no better than assuming none. In–Zn and In–Ga–Zn oxides read 0.45 to 0.75, and no oxide of Hf or Zr could be checked. Other temperatures are nearly unchecked, and the cold values can be much lower still, as Si₃N₄'s was at 100 K.", "numerical_tests": "In tests on three to fourteen oxide cells each, other k-points, a higher cutoff or HSE06 moved the value at 300 K by under 2%. Twice the atoms moved Al₂O₃'s by 2%, and SiO₂'s by −1 ± 8%. VASP's force constants, with our own sum, agreed within 3% in two cells.", "at_300_k_w_per_m_k": 0.988, "its_standard_error_over_the_cells": 0.02, "by_cell_at_300_k_w_per_m_k": {"1": 1.0, "2": 0.879, "3": 0.983, "4": 1.02, "5": 1.03, "6": 1.02}, "thermal_diffusivity_at_300_k_mm2_per_s": 0.504, "by_temperature_w_per_m_k": {"100 K": 0.46, "150 K": 0.664, "200 K": 0.808, "250 K": 0.912, "300 K": 0.988, "400 K": 1.09, "500 K": 1.15, "600 K": 1.19}}, "minimum_thermal_conductivity": {"method": "Cahill and Pohl's formula, for comparison, with the speeds of sound from Voigt's averages of VASP's r²SCAN+rVV10 elastic constants. For those a learned potential proposed how the ions follow a strain.", "known_error": "For about 75 oxides and nitrides, the value at 300 K was a median 1.0 times the measured one, and 0.7 to 1.6 for eight in ten. Such cells' Young's moduli average about a fifth under the measured ones, so the speeds are probably a tenth low.", "longitudinal_and_transverse_speeds_km_per_s": [6.44, 3.63], "at_300_k_w_per_m_k": 1.1, "at_high_temperature_w_per_m_k": 1.4}, "thermodynamics": {"method": "Our harmonic sums over the same r²SCAN+rVV10 modes of our DFT code, at constant volume.", "known_error": "They weren't checked against measurements. They leave out anharmonicity, expansion, the glass transition and the configurational entropy.", "heat_capacity_j_per_g_k": {"100 K": 0.261, "150 K": 0.423, "200 K": 0.56, "250 K": 0.673, "300 K": 0.767, "400 K": 0.904, "500 K": 0.995, "600 K": 1.05}, "vibrational_entropy_at_300_k_j_per_k_and_mole_of_atoms": 14.2, "zero_point_energy_mev_per_atom": 97.7}, "vibrations": {"method": "Our sums over the same harmonic r²SCAN+rVV10 modes and Allen–Feldman diffusivities of our DFT code, with the cells pooled. A participation ratio is 1 where all atoms share a mode's energy equally.", "known_error": "They weren't checked against measurements. In four cells of various glasses, VASP's wavenumbers agreed within about 5 cm⁻¹ (root mean square). So small a cell describes the lowest band poorly, and overstates a localised mode's participation ratio.", "columns": ["per cent of the modes", "their mean diffusivity in mm²/s", "per cent of the conductivity at 300 K", "their mean participation ratio at Γ", "per cent of the infrared intensity at Γ, by the Born charges of every cell"], "by_wavenumber_per_cm": {"0 to 100": [4.8, 0.951, 14.5, 0.45, 0.2], "100 to 200": [12.2, 0.7, 26.2, 0.48, 1.1], "200 to 300": [13.2, 0.585, 22.0, 0.46, 2.7], "300 to 400": [13.8, 0.474, 16.7, 0.48, 6.2], "400 to 500": [11.4, 0.358, 9.1, 0.47, 9.7], "500 to 600": [7.9, 0.294, 4.3, 0.36, 7.1], "600 to 700": [6.9, 0.291, 3.0, 0.32, 8.1], "700 to 800": [7.1, 0.231, 2.0, 0.28, 7.8], "800 to 900": [5.3, 0.13, 0.7, 0.15, 11.4], "900 to 1000": [4.8, 0.124, 0.4, 0.11, 12.0], "1000 to 1100": [6.3, 0.183, 0.6, 0.15, 19.7], "1100 to 1200": [5.1, 0.237, 0.5, 0.13, 12.2], "1200 to 1300": [1.1, 0.198, 0.1, 0.05, 1.9]}}, "dielectric_response": {"method": "Perturbation theory in r²SCAN+rVV10 by our DFT code, on a shifted 2×2×2 mesh, with the ions' part from the harmonic modes at Γ. One soft mode can dominate that part in a cell, so these are medians over every cell.", "known_error": "These weren't themselves checked against measurements. In 356 oxide cells both constants were a median 2% above those of a method in VASP, whose static constant erred by about 25% against measured oxides. That one was 1.6 to 1.8 times too high for five of nine films with much La or Zr, and only 0.4 to 0.6 of the four highest measured constants, those of Nb₂O₅, SrTa₂O₆, LaLuO₃ and a bismuth borate.", "electronic_dielectric_constant": 2.4, "static_dielectric_constant": 5.84, "mean_born_charges_e": {"Al": 2.69, "Mg": 2.03, "O": -1.67, "Si": 3.15}}, "run_times": ["r²SCAN+rVV10 relaxation, perturbation theory with a field and Allen–Feldman sums in our DFT code, 6 runs (98 to 103 atoms): 344 to 470 s each on 16 vCPUs (AMD EPYC)."]}